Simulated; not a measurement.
{"formula": "SmCuSb2", "space_group": "P4/nmm", "property": "electron–phonon coupling and superconductivity", "method": {"name": "Harmonic phonons and their coupling to the electrons by linear response in r²SCAN, without spin–orbit coupling, and then the isotropic Eliashberg equations, with an assumed μ* of 0.13, the conventional value (arXiv:cond-mat/9604124), which we take at the phonons' root mean square energy", "program": "our DFT code", "known_error": "In our tests on 39 superconductors it gave 0.3 to 5.5 times the measured transition temperature, and typically 1.3 times, on 20 its λ was typically 1.5 times the value inferred from experiment, and a few metals that hardly superconduct, or don't, got transitions of up to 12 K, but no crystal in those tests has 4f moments."}, "notes": ["The mesh of phonons stands for a supercell 12 Å wide. The electrons' smearing of 0.4 eV, with which the phonons were calculated, can hide a weak charge-density wave. For the sums over the Fermi surface, the phonons and their coupling were interpolated onto a much denser mesh.", "The 4f moments of Sm, which would break the pairs and could remove any transition, are left out.", "A transition temperature of zero means that none was found down to 0.1 K.", "Our own script gets the gap at 0 K, which is Δ and not 2Δ, from the isotropic transition by Mitrović's fit, the coherence length from that gap, and the penetration depth from λ and the plasma energy, as means over directions for a crystal without defects.", "The remaining notes are on the crystal's structure and ground state.", "Sm is calculated as trivalent, with its 4f electrons held in the core, so their moment and levels are left out. Its PAW file is pslibrary's, regenerated with an added f projector that was set by agreement with VASP.", "The ground state's values with spin–orbit coupling are our DFT code's without it, plus the changes that VASP finds in r²SCAN, since our DFT code can't add it with our PAW files that hold 4f electrons in the core."], "caution": "Some of these results are doubtful; see the notes after them.", "structure": {"origin_choice": 2, "cell": {"a": 4.29, "c": 10.218}, "sites": [["Sm", "2c", 0.25, 0.25, 0.2519], ["Cu", "2a", 0.75, 0.25, 0], ["Sb", "2b", 0.75, 0.25, 0.5], ["Sb", "2c", 0.25, 0.25, 0.8472]], "relaxed_in": "r²SCAN", "starting_structure": "a calculated one from the Materials Project"}, "values": {"electron_phonon_coupling_lambda": 0.4, "lambda_by_the_element_that_moves": {"Sm": 0.1, "Cu": 0.09, "Sb": 0.21}, "three_lowest_branches_share_of_lambda_percent": 30, "most_strongly_coupled_share_of_the_zone_that_gives_half_of_lambda_percent": 36, "superconducting_temperature_without_4f_moments_K": 0.17, "superconducting_temperature_at_other_mu_star_without_4f_moments_K": {"0.10": 0.41, "0.16": 0}, "superconducting_temperature_anisotropic_without_4f_moments_K": 0.32, "superconducting_temperature_by_mcmillans_formula_without_4f_moments_K": 0.21, "superconducting_temperature_by_allen_and_dynes_formula_without_4f_moments_K": 0.21, "superconducting_gap_without_4f_moments_meV": 0.026, "london_penetration_depth_without_4f_moments_nm": 46, "coherence_length_without_4f_moments_nm": 5000, "sommerfeld_coefficient_with_phonon_enhancement_mJ_per_K2_per_mol_of_formula_units": 4.1, "states_of_both_spins_at_fermi_level_per_eV_per_atom": 0.31, "plasma_energy_eV": 5.1, "root_mean_square_fermi_speed_1e6_m_per_s": 0.86, "coupling_weighted_logarithmic_mean_phonon_energy_meV": 9.7, "coupling_weighted_root_mean_square_phonon_energy_meV": 12, "lambda_times_mean_square_phonon_energy_meV2": 61, "phonon_energy_below_which_half_of_lambda_lies_meV": 12, "highest_phonon_energy_meV": 22}, "ground_state": {"method": "r²SCAN", "program": "our DFT code", "energy_above_hull_meV_per_atom": 0, "magnetic_order_without_4f_moments": "none"}, "notes_on_the_results": {"notes": ["The anisotropic transition temperature is from equations that let the gap vary over the Fermi surface, and follow the density of states away from the Fermi level. At a quarter of that temperature, the middle 90% of the states at the Fermi level have gaps of 0.012 to 0.060 meV, a spread of 122% of their mean. With a transition under 1 K, that spread is unsure, and isn't among the values.", "With an eighth of the points on the mesh for the Fermi surface, λ comes out within 1%, and the transition within 0.1 K. The full mesh's density of states is within 3% of the converged one. The phonons' own mesh wasn't refined. At q = (0, 0, 0.5), q = (0.5, 0, 0.5) and q = (0.5, 0.5, 0.5) in the reciprocal axes of the cell that is given, where a distortion would double the primitive cell, the phonons are merely interpolated, so an instability there could be missed.", "A run warned that the anisotropic equations gave gaps of both signs. An assumed μ* can then stand for too little repulsion, so their transition temperature may be too high.", "The remaining notes are on the crystal's structure and ground state.", "Learned potentials relaxed some other structures of this formula and put them higher, and DFT didn't calculate them, so one may still be lower."]}, "run_times": {"this_property": ["Our DFT code, r²SCAN single point, 2 runs (8 atoms): 5 s (64 k-points) and 16 s (486 k-points) on 4 vCPUs (Intel Xeon).", "Our DFT code, r²SCAN relaxation (8 atoms, 196 k-points, 4 steps): 14 s on 4 vCPUs (Intel Xeon).", "Our DFT code, r²SCAN relaxation (8 atoms, 486 k-points, 4 steps): 14 s on 16 vCPUs (Intel Xeon).", "Our DFT code, r²SCAN DFPT electron–phonon coupling with its ground state, Boltzmann resistivity and Eliashberg equations (8 atoms, 216 k-points, 8-point q-mesh, 4,096-point fine k- and q-mesh): 24 min on 60 vCPUs (Intel Xeon).", "Together these used 25 vCPU-hours."]}}